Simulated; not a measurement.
{"formula": "RuP3O9", "space_group": "C2/c", "property": "surface energy and band edges", "of": {"face": "(0 0 1)", "terminations": ["O, with O at 0.58 Å and PO2 at 0.68 Å beneath it as cut", "RuO, with O at 0.67 Å beneath it as cut"]}, "method": {"name": "r²SCAN on a slab, with HSE06 for the band edges that are marked so", "program": "dft"}, "notes": ["The cut breaks 7.0 Ru–O (2.01 to 2.08 Å) and 2.3 P–O (1.57 Å) bonds per nm², for the two new faces together.", "The slab's two sides differ, so its energy and stress are their means, and any pair of numbers is in the order of the terminations.", "The slab is bare and stoichiometric. A learned potential (PET-OMat) chose its cut and starting positions, from which r²SCAN relaxed it, with its middle held.", "The remaining notes are on the crystal's structure and ground state.", "A real form can lie above another if it is made at high pressure or temperature. DFT can also misrank two forms, as r²SCAN puts rutile above anatase, and hcp Co above bcc.", "r²SCAN can choose the wrong magnetic order, or give one to a crystal that really has none."], "caution": "Some of these results are doubtful; see the notes after them.", "values": {"mean_surface_energy_J_per_m2": null, "ionisation_energy_eV": null, "electron_affinity_eV": null}, "structure": {"cell": {"a": 13.214, "b": 6.513, "c": 9.399, "beta": 126.77}, "sites": [["Ru", "4c", 0.25, 0.25, 0], ["P", "4e", 0, 0.4512, 0.25], ["P", "8f", 0.1141, 0.0947, 0.1809], ["O", "4a", 0, 0, 0], ["O", "8f", 0.0574, 0.3095, 0.1791], ["O", "8f", 0.0999, 0.4304, 0.9105], ["O", "8f", 0.1358, 0.0244, 0.8333], ["O", "8f", 0.2259, 0.1272, 0.1816]], "relaxed_in": "r²SCAN", "starting_structure": "a calculated one from the Materials Project", "slab": {"atoms": 156, "thickness_A": 22.6, "surface_cell": {"a": 6.51, "b": 13.21, "gamma": 90.0}}}, "ground_state": {"method": "r²SCAN", "program": "dft", "energy_above_hull_meV_per_atom": 16, "magnetic_order": "antiferromagnetic"}, "notes_on_the_results": {"notes": ["The slab, or the cell that it's set against, may not have kept the crystal's state of spins and orbitals, since the slab has under a quarter of that cell's gap. So its figures are unreliable, and none is given as a value.", "The remaining notes are on the crystal's structure and ground state.", "The crystal lies 16 meV per atom above another structure of this formula, one from the Materials Project in space group P-1.", "Without a U, the gap in r²SCAN of a compound with moments on an open d shell can be several times too narrow.", "The ground state leaves out spin–orbit coupling, which is strong on Ru, and can change or remove the moments, and with them the order and any gap."], "on_the_method": {"known_error": "None applies, since it gives no value."}}, "run_times": {"this_property": ["The learned potential PET-OMat, first guess at the structure, which DFT may not use (52 atoms): 13 s on 4 vCPUs (AMD EPYC).", "The learned potential PET-OMat, screening and relaxations of candidate slabs, 6 runs: from 10 s (at most 96 atoms) to 28 min (at most 200 atoms, 13 faces) on 16 vCPUs, summing to 43 min.", "r²SCAN single point, 24 runs (spin-polarised): from 38 s (52 atoms, 75 k-points) to 28 min (156 atoms, 30 k-points, cell with vacuum) on 16 vCPUs, summing to 3.4 h.", "r²SCAN single point, 4 runs (156 atoms, 45 k-points, spin-polarised, cell with vacuum): 16 to 20 min each on 32 vCPUs (Intel Xeon), summing to 70 min.", "r²SCAN relaxation in a fixed cell, 14 runs (spin-polarised, cell with vacuum): from 4.4 min (104 atoms, 6 k-points, 11 steps) to 29 min (156 atoms, 18 k-points, 13 steps) on 16 vCPUs, summing to 2.8 h.", "HSE06 single point with band energies (52 atoms, 12 k-points, bands at 1 k-point, spin-polarised): 39 s on 32 vCPUs (AMD EPYC).", "r²SCAN single point with band energies, 5 runs (spin-polarised): from 14 s (52 atoms, 12 k-points, bands at 1 k-point) to 36 min (156 atoms, 30 k-points, bands at 14 k-points, cell with vacuum) on 16 vCPUs, summing to 93 min.", "HSE06 single point, 4 runs (104 atoms, spin-polarised, cell with vacuum): from 12 min (6 k-points) to 15 min (8 k-points) on 32 vCPUs (AMD EPYC), summing to 54 min.", "Together these used 203 vCPU-hours.", "These runs were for 6 cuts of its faces together."]}}